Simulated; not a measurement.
{"formula": "XeF4", "space_group": "P2_1/c", "property": "relaxed structure and formation energy", "method": {"name": "r²SCAN+rVV10", "program": "our DFT code", "known_error": "On crystals of molecules or chains in our tests, it missed measured formation enthalpies by 0.07 eV per atom and volumes by 3% on average; but in 131 F-rich crystals, r²SCAN+rVV10, mostly without a U, made every volume smaller than the measured one, by 6% on average. Its competing phases and elements may have used any of our builds. Put on one zero, their energies agreed within 0.13 meV per atom in nine of ten, but about one magnetic run in fifty ended in another state."}, "notes": ["A learned potential took the relaxation's first steps, and DFT finished it. No distortion of lower symmetry was looked for, except any that an order of spins or orbitals brings, so the crystal may be unstable against one.", "The values with spin–orbit coupling rest on a further run, with no atom moved. All the others leave it out. In our tests on six compounds, our DFT code and VASP differed by 0.01 eV per atom on average in the coupling's effect on the formation energy.", "The hull is built from a list of measured and predicted phases of these elements, in the same method. Most of those were relaxed by a learned potential and then loosely by DFT, which in a few left the potential's cell as it was.", "The cohesive energy is relative to free atoms, and not to free molecules.", "A label such as F1 counts that element's sites, in the structure's order.", "Our list of phases has no other structure of this formula, so none was compared.", "In a crystal of molecules, the gap in r²SCAN+rVV10 was typically 35 to 45% narrower than by G₀W₀ in our tests.", "With spin–orbit coupling a gap in r²SCAN+rVV10 is usually too narrow, so it needn't be nearer the real one than the gap without."], "values": {"formation_energy_eV_per_atom": -0.769, "energy_above_hull_meV_per_atom": 0, "cohesive_energy_eV_per_atom": 1.48, "band_gap_eV": 3.65, "gap_is_direct": false, "least_direct_gap_eV": 3.73, "density_g_per_cm3": 4.4, "volume_Å3_per_atom": 15.65, "magnetic_order": "none", "formation_energy_with_spin_orbit_eV_per_atom": -0.781, "band_gap_with_spin_orbit_eV": 3.43, "least_direct_gap_with_spin_orbit_eV": 3.65, "dimensions_of_bonding": 0, "is_polar": false, "nearest_neighbours_Å": {"Xe–F": 1.96}, "neighbours": {"Xe": "4 F at 1.96 Å [XeF₄ square]", "F1": "1 Xe at 1.96 Å", "F2": "1 Xe at 1.96 Å"}, "lowest_mixture_of_other_formulas": [{"formula": "XeF3", "space_group": "P2_1/c", "share_of_atoms": 0.533, "formation_energy_eV_per_atom": -0.74, "structure_is_from": "the Materials Project"}, {"formula": "XeF6", "space_group": "P2_1/c", "share_of_atoms": 0.467, "formation_energy_eV_per_atom": -0.781, "structure_is_from": "the Materials Project"}], "energy_above_that_mixture_meV_per_atom": -10}, "measured": ["Measured: density 4.04 g/cm³ (solid, 298 K).", "Measured: density 4100 kg/m³ (solid, 298 K).", "Measured: formation enthalpy -252 kJ/mol (solid, 298 K).", "Measured: formation enthalpy -261.5 kJ/mol (solid, 298 K).", "Measured: formation enthalpy -267.1 kJ/mol, or -0.5537 eV/atom (solid, 298.15 K)."], "structure": {"cell": {"a": 4.736, "b": 5.717, "c": 6.767, "beta": 121.34}, "sites": [["Xe", "2a", 0, 0, 0], ["F", "4e", 0.0575, 0.0217, 0.3087], ["F", "4e", 0.4246, 0.6646, 0.6361]], "relaxed_in": "r²SCAN+rVV10", "before_relaxation": {"source": "a calculated one from the Materials Project", "space_group": "P2_1/c", "cell": {"a": 4.971, "b": 5.689, "c": 6.958, "beta": 123.71}, "sites": [["Xe", "2a", 0, 0, 0], ["F", "4e", 0.0618, 0.0204, 0.3123], ["F", "4e", 0.4366, 0.6556, 0.6511]]}}, "notes_on_the_results": {"notes": ["The strongest bonds, judged by their lengths, form separate XeF₄ groups, and the shortest contact between those is F–F at 2.80 Å.", "The formation energy is relative to Xe atoms and F₂ molecules.", "No moments survive from a start with parallel spins.", "The band gap is indirect, from Γ to a point near k = (0.47, 0, −0.6). The least direct gap lies at Γ. Here k is in the reciprocal axes of the conventional cell."]}, "run_times": {"relaxation_and_ground_state": ["Our DFT code, r²SCAN+rVV10 single point, 2 runs (10 atoms): 8 s (60 k-points, spin-polarised) and 11 s (40 k-points) on 4 vCPUs.", "Our DFT code, r²SCAN+rVV10 relaxation, 3 runs (10 atoms): from 4 s (60 k-points, 2 steps) to 9 s (240 k-points, 2 steps) on 16 vCPUs (AMD EPYC), summing to 22 s.", "Our DFT code, r²SCAN+rVV10 single point with band energies (10 atoms, 60 k-points, bands at 107 k-points): 8 s on 16 vCPUs (AMD EPYC).", "Our DFT code, r²SCAN+rVV10 single point with band energies (10 atoms, 60 k-points, bands at 22 k-points): 8 s on 4 vCPUs (AMD EPYC).", "Our DFT code, r²SCAN+rVV10+SOC single point with band energies, 2 runs (10 atoms, 40 k-points): 6 s (bands at 14 k-points) and 7 s (with a search for the band edges over many further k-points) on 16 vCPUs (AMD EPYC).", "Together these used 13 vCPU-minutes."]}}